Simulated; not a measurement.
{"formula": "Sc2Ni4Zn3", "space_group": "Cmce", "property": "orbital make-up of the electronic states", "method": {"name": "r²SCAN, with Löwdin's projections of the states", "program": "our DFT code", "known_error": "In our tests on 61 crystals, our DFT code and VASP agreed within 0.05 eV on a centre and 1 point on a share nine times in ten, but another choice of orbitals often changes a share by 10 to 60% of itself, and typically moves a centre by 0.1 eV, or by 0.3 for an early metal's d and 0.7 for a metal's p."}, "notes": ["Our DFT code projects the states on free atoms' orbitals, made orthogonal by Löwdin's method, and our own script averages over energy, so counts and shares are approximate.", "A shell's centre is the mean energy of the middle 80% of its filled states, over all its element's atoms, and its marks are the means around their 10% and 90% points. Its count includes its share of the bonds, so a formally empty shell has one too.", "In our tests against measurement (in arXiv:1505.05245 and arXiv:2007.11150), r²SCAN put the d states of Zn and Cd 1.6 to 3.2 eV too high.", "Energies are from the Fermi level, and states are counted down to −12 eV, or −17 for Sc 3d and Zn 3d. A shell may have gaps between its marks, so its centre is a mean and needn't be a level. Weight in a distant band can pull a mark far out, and the centre too.", "Densities of states are of both spins, and are converged to about 5%, except beside narrow peaks and in dips. Those at the Fermi level are averaged over about 0.1 eV, so beside a steep edge they take in its tail.", "The rest of the states lies in shells that aren't named, such as most elements' outer s, or in no orbital, as between the atoms. Most metals' empty p shells aren't projected on, so their neighbours' counts and shares take in part of that weight.", "The d shell of Sc is wide enough to take in part of the neighbours' states, so its weight in the filled states and at the Fermi level can be too high."], "values": {"filled_shells": {"Sc 3d": {"electrons_per_atom": 2.0, "centre_eV": -2.23, "lower_mark_eV": -5.2, "upper_mark_eV": -0.4}, "Ni 3d": {"electrons_per_atom": 9.0, "centre_eV": -1.95, "lower_mark_eV": -3.2, "upper_mark_eV": -1.0}, "Zn 3d": {"electrons_per_atom": 9.9, "centre_eV": -7.41, "lower_mark_eV": -7.8, "upper_mark_eV": -7.0}}, "states_at_the_fermi_level_per_eV_per_atom": 0.52, "mean_states_per_eV_per_atom_in_ranges_from_the_fermi_level": {"−1.5 to 0 eV": 1.06, "−0.3 to 0 eV": 0.48, "0 to 0.3 eV": 0.56, "0 to 1.5 eV": 0.67}, "shares_at_the_fermi_level_percent": {"Ni 3d": 35, "Sc 3d": 30, "Zn 3d": 1, "the rest": 34}, "states_at_the_fermi_level_per_eV_per_atom_of_its_element": {"Sc 3d": 0.7, "Ni 3d": 0.41, "Zn 3d": 0.015}}, "structure": {"cell": {"a": 5.088, "b": 14.697, "c": 6.73}, "sites": [["Sc", "8f", 0, 0.1032, 0.4097], ["Ni", "8e", 0.25, 0.4276, 0.25], ["Ni", "8f", 0, 0.1653, 0.0171], ["Zn", "4a", 0, 0, 0], ["Zn", "8e", 0.25, 0.2631, 0.25]], "relaxed_in": "r²SCAN", "starting_structure": "a calculated one from the Alexandria database"}, "ground_state": {"method": "r²SCAN", "program": "our DFT code", "energy_above_hull_meV_per_atom": 53, "magnetic_order": "none"}, "notes_on_the_results": {"notes": ["Within 1.5 eV of the Fermi level the density of states, per eV and atom and averaged over about 0.1 eV, is highest (2.65) at −1.45 eV. It stays above half of that from −2.93 to −1.02 eV, which reaches beyond those 1.5 eV. Within 1.5 eV of the Fermi level it is lowest (0.43) at −0.25 eV."]}, "run_times": {"this_property": ["Our DFT code, r²SCAN single point with density of states (18 atoms, 384 k-points, 1,960-point k-mesh for the density of states): 2.4 min on 16 vCPUs (Intel Xeon)."]}}